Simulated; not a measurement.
{"material": "amorphous La₀.₇Lu₀.₃O₁.₀₉N₀.₂₇ on 4H-SiC", "family": "amorphous insulators on GaN and silicon carbide", "design": {"channel": "4H-SiC", "host": "La", "guest": "Lu", "share": 0.3, "nitrogen": 0.2}, "what": "one cell of amorphous La₀.₇Lu₀.₃O₁.₀₉N₀.₂₇", "formula": "La28Lu12N10O45", "method": "Quenched from the melt with the learned potential PET-MAD, which also gave the vibrations, and relaxed with its cell in r²SCAN (our DFT code). The gap with vibrations is from one snapshot, so its difference from the gap at rest is noisy. A gap is at Γ. It passes over one filled level for every 20 anions, and up to as many empty ones that are spread over fewer than ten atoms. The optical permittivity is from r²SCAN in VASP.", "check_against_measurements": {"summary": "Barriers for holes were compared with 18 photoemission values from three groups, mostly of simple oxides on GaN. A change of insulator within one group's values was 0.63 eV off, against 1.03 eV for predicting no change, but among the metal oxides alone it was hardly better than predicting no change. Barriers for electrons failed the same check (1.6 eV off, no better than no change), and oxynitrides, the interface's own dipole and the other properties are unchecked.", "properties": {"barrier for holes": {"bar": "missed, with an error in a change of 0.63 eV, where 0.5 was allowed and predicting no change gives 1.03", "least_change_taken_as_resolved": "0.65 eV"}}, "failed": {"barrier for electrons": "an error in a change of 1.63 eV, against a bar of 0.50 and 1.60 for predicting no change"}}, "known_limit": "Against 12 measured cases on GaN and SiC, ten of this method's conduction edges were within about 0.8 eV, as often high as low. MgO's was about 3 eV too low, and that of an oxide of Al and Ti 1.5 eV too high. So a change in the barrier for electrons between insulators was no better than predicting none.", "caveats": ["By our own rule, a cell is partly crystallised if its cations' strongest Bragg peak is over half a perfect crystal's. Glassy ones have 0.15 to 0.4 of it, and some lie between.", "The hybrid's gaps of these glasses can miss those of real films by about 2 eV either way. Silica's is 9.9 eV against a measured 8.9 (Afanas'ev and Stesmans, 2000), and MgO's barriers on GaN are 2.3 eV for holes and 0.1 for electrons, against a measured 1.2 and 2.8 (Supardan and colleagues, 2019)."], "quench_ps": 13.8, "partly_crystallised": false, "density_g_cm3": 6.676, "optical_permittivity_zz": 4.437, "gap_ev": {"r2scan": 2.234, "hse06": 3.008, "dielectric_dependent_pbe0": 3.552, "dielectric_dependent_pbe0_with_vibrations": 3.403}, "cations": {"La": {"anions_around": 5.75, "median_bond_angstrom": 2.444}, "Lu": {"anions_around": 5.417, "median_bond_angstrom": 2.208}}, "largest_force_left_ev_angstrom": 0.102, "structure_from_learned_potential": {"lattice_angstrom": [[11.909, 0.0, 0.0], [0.0, 11.909, 0.0], [0.0, 0.0, 11.909]], "sites_fractional": [["N", 0.1327, 0.376, 0.2876], ["La", 0.5282, 0.5542, 0.115], ["Lu", 0.165, 0.9426, 0.8488], ["O", 0.8973, 0.0704, 0.4315], ["La", 0.0518, 0.9684, 0.3429], ["La", 0.9968, 0.7172, 0.7792], ["N", 0.3659, 0.4014, 0.7317], ["N", 0.3918, 0.9553, 0.0837], ["O", 0.3309, 0.0202, 0.7916], ["O", 0.1631, 0.0731, 0.969], ["La", 0.0437, 0.7667, 0.1173], ["O", 0.1516, 0.8695, 0.6782], ["Lu", 0.2232, 0.0249, 0.1265], ["O", 0.5542, 0.7614, 0.6585], ["Lu", 0.7288, 0.1929, 0.7506], ["La", 0.2377, 0.7541, 0.532], ["La", 0.9798, 0.1366, 0.9872], ["N", 0.1234, 0.595, 0.4508], ["La", 0.4873, 0.2719, 0.5758], ["N", 0.5958, 0.1147, 0.6396], ["Lu", 0.3694, 0.8235, 0.2263], ["La", 0.4845, 0.3574, 0.8808], ["O", 0.2923, 0.162, 0.2116], ["O", 0.328, 0.4202, 0.4575], ["O", 0.3668, 0.4537, 0.0353], ["Lu", 0.7143, 0.0526, 0.5081], ["O", 0.8295, 0.095, 0.6454], ["O", 0.8669, 0.5601, 0.7602], ["Lu", 0.2479, 0.474, 0.608], ["O", 0.3406, 0.6287, 0.6163], ["La", 0.9879, 0.4371, 0.1482], ["O", 0.5632, 0.9458, 0.8925], ["N", 0.9399, 0.8157, 0.2853], ["O", 0.87, 0.7592, 0.0404], ["N", 0.8551, 0.3824, 0.4987], ["O", 0.1465, 0.7843, 0.9361], ["O", 0.1413, 0.0749, 0.4796], ["O", 0.7052, 0.6758, 0.356], ["Lu", 0.249, 0.0239, 0.611], ["La", 0.2515, 0.3101, 0.09], ["La", 0.8347, 0.1162, 0.247], ["La", 0.7259, 0.4792, 0.3706], ["O", 0.0944, 0.3094, 0.9683], ["O", 0.3759, 0.6972, 0.1057], ["O", 0.8762, 0.3066, 0.7319], ["Lu", 0.4819, 0.8068, 0.9878], ["O", 0.5274, 0.8856, 0.2967], ["La", 0.2364, 0.2281, 0.7842], ["La", 0.967, 0.9606, 0.6499], ["O", 0.875, 0.4619, 0.9871], ["O", 0.5529, 0.1844, 0.0589], ["O", 0.1269, 0.5841, 0.119], ["O", 0.3489, 0.2242, 0.9397], ["O", 0.6726, 0.1153, 0.345], ["O", 0.7843, 0.1407, 0.9119], ["La", 0.9919, 0.4229, 0.836], ["La", 0.9238, 0.6894, 0.4214], ["O", 0.6338, 0.3487, 0.7197], ["N", 0.9241, 0.7729, 0.6038], ["O", 0.4143, 0.6931, 0.8686], ["La", 0.76, 0.6218, 0.9398], ["O", 0.688, 0.8824, 0.5313], ["O", 0.6566, 0.4174, 0.2037], ["O", 0.6739, 0.5775, 0.5846], ["Lu", 0.7404, 0.7441, 0.6402], ["La", 0.5412, 0.7668, 0.4491], ["Lu", 0.4496, 0.0723, 0.9602], ["O", 0.7745, 0.7787, 0.808], ["Lu", 0.7746, 0.4454, 0.6539], ["O", 0.0341, 0.0572, 0.1705], ["O", 0.1236, 0.5621, 0.7933], ["O", 0.8854, 0.2589, 0.1251], ["La", 0.769, 0.9313, 0.9336], ["N", 0.6163, 0.4783, 0.9597], ["La", 0.504, 0.9473, 0.6956], ["O", 0.3698, 0.9059, 0.5464], ["La", 0.2551, 0.6137, 0.9506], ["O", 0.3188, 0.1862, 0.6086], ["O", 0.908, 0.5165, 0.306], ["O", 0.1072, 0.0963, 0.7209], ["O", 0.7713, 0.9858, 0.1226], ["La", 0.7121, 0.3171, 0.0445], ["La", 0.7362, 0.8088, 0.2041], ["La", 0.4936, 0.5943, 0.7231], ["La", 0.5047, 0.0978, 0.2485], ["O", 0.3595, 0.7107, 0.37], ["La", 0.9624, 0.2233, 0.5671], ["O", 0.1111, 0.3538, 0.5758], ["O", 0.4436, 0.2025, 0.3953], ["O", 0.1972, 0.8798, 0.2317], ["Lu", 0.0266, 0.4397, 0.43], ["La", 0.252, 0.5449, 0.3102], ["O", 0.9719, 0.9425, 0.8504], ["La", 0.2528, 0.2406, 0.4035], ["N", 0.625, 0.7247, 0.0601]]}, "structure_after_r2scan": {"lattice_angstrom": [[11.646, -0.051, 0.112], [-0.051, 12.24, -0.711], [0.112, -0.711, 11.995]], "sites_fractional": [["N", 0.1537, 0.3994, 0.2845], ["La", 0.5137, 0.5796, 0.1215], ["Lu", 0.1583, 0.9097, 0.8289], ["O", 0.8692, 0.0762, 0.4278], ["La", 0.0219, 0.9865, 0.3004], ["La", 0.0375, 0.658, 0.6898], ["N", 0.3784, 0.47, 0.7805], ["N", 0.4268, 0.9643, 0.0957], ["O", 0.3077, 0.0044, 0.7594], ["O", 0.1586, 0.0441, 0.9653], ["La", 0.0539, 0.7585, 0.0698], ["O", 0.1398, 0.8395, 0.657], ["Lu", 0.2566, 0.0399, 0.1108], ["O", 0.4919, 0.7488, 0.5986], ["Lu", 0.7114, 0.201, 0.7596], ["La", 0.2859, 0.7571, 0.5478], ["La", 0.9855, 0.1355, 0.0504], ["N", 0.0962, 0.6002, 0.4869], ["La", 0.4942, 0.2503, 0.5647], ["N", 0.5783, 0.1093, 0.658], ["Lu", 0.362, 0.8304, 0.2107], ["La", 0.4847, 0.3607, 0.8764], ["O", 0.3347, 0.1823, 0.2108], ["O", 0.3495, 0.3708, 0.4683], ["O", 0.364, 0.4611, 0.0373], ["Lu", 0.7066, 0.0461, 0.5307], ["O", 0.8249, 0.0804, 0.6654], ["O", 0.8837, 0.544, 0.7641], ["Lu", 0.2604, 0.4208, 0.6435], ["O", 0.3258, 0.5771, 0.5866], ["La", 0.0001, 0.4499, 0.1513], ["O", 0.5926, 0.9553, 0.8988], ["N", 0.9403, 0.8061, 0.2448], ["O", 0.8685, 0.7885, 0.9999], ["N", 0.8494, 0.3615, 0.4861], ["O", 0.1393, 0.7542, 0.8845], ["O", 0.1211, 0.0663, 0.4646], ["O", 0.727, 0.6839, 0.411], ["Lu", 0.2652, 0.0627, 0.5781], ["La", 0.2688, 0.3241, 0.1082], ["La", 0.7873, 0.1843, 0.2968], ["La", 0.7201, 0.4908, 0.3888], ["O", 0.1001, 0.294, 0.9891], ["O", 0.3713, 0.7159, 0.0729], ["O", 0.8732, 0.3038, 0.7395], ["Lu", 0.4971, 0.8186, 0.978], ["O", 0.5372, 0.898, 0.2891], ["La", 0.2324, 0.1756, 0.8334], ["La", 0.9759, 0.9497, 0.6309], ["O", 0.8613, 0.4629, 0.0068], ["O", 0.6244, 0.161, 0.16], ["O", 0.0915, 0.5737, 0.0388], ["O", 0.3874, 0.2025, 0.9697], ["O", 0.6302, 0.155, 0.4176], ["O", 0.6503, 0.2109, 0.9259], ["La", 0.9935, 0.4193, 0.8593], ["La", 0.9394, 0.7023, 0.4003], ["O", 0.6309, 0.3447, 0.7069], ["N", 0.9015, 0.7669, 0.601], ["O", 0.4128, 0.7301, 0.8385], ["La", 0.7515, 0.6112, 0.9325], ["O", 0.6639, 0.8867, 0.5585], ["O", 0.6168, 0.4543, 0.227], ["O", 0.6757, 0.5505, 0.5846], ["Lu", 0.7255, 0.7272, 0.6045], ["La", 0.5484, 0.7845, 0.4191], ["Lu", 0.5319, 0.0984, 0.0078], ["O", 0.6932, 0.7372, 0.7844], ["Lu", 0.781, 0.4296, 0.6526], ["O", 0.1012, 0.1239, 0.1973], ["O", 0.1343, 0.5018, 0.7622], ["O", 0.8806, 0.2816, 0.1547], ["La", 0.7887, 0.885, 0.866], ["N", 0.6114, 0.482, 0.9742], ["La", 0.4966, 0.9392, 0.7039], ["O", 0.3715, 0.9204, 0.5334], ["La", 0.2736, 0.599, 0.9143], ["O", 0.3145, 0.2358, 0.6681], ["O", 0.9061, 0.5208, 0.3169], ["O", 0.1034, 0.1066, 0.6964], ["O", 0.8679, 0.0316, 0.1697], ["La", 0.7073, 0.3481, 0.0724], ["La", 0.7606, 0.8497, 0.1708], ["La", 0.4954, 0.6014, 0.7033], ["La", 0.491, 0.0843, 0.285], ["O", 0.369, 0.7076, 0.3407], ["La", 0.9692, 0.2077, 0.5763], ["O", 0.1103, 0.3339, 0.5335], ["O", 0.3689, 0.1308, 0.4475], ["O", 0.195, 0.8988, 0.1899], ["Lu", 0.0189, 0.4395, 0.433], ["La", 0.2839, 0.5233, 0.3898], ["O", 0.9729, 0.9425, 0.8244], ["La", 0.2205, 0.2302, 0.3786], ["N", 0.6309, 0.7322, 0.0615]]}, "run_times": ["r²SCAN and HSE06 on the channel's crystal in our DFT code (8 atoms): 8 s on 16 vCPUs (Intel Xeon).", "melt, quench and vibrations of the glass with PET-MAD, 6 runs (95 atoms): 1,279 to 1,989 s each on 4 vCPUs (AMD EPYC).", "r²SCAN relaxation of the glass in our DFT code, 6 runs (95 atoms): 435 to 1,860 s each on 16 vCPUs (Intel Xeon).", "levels of the glass in our DFT code, once with HSE06 and twice with dielectric-dependent PBE0, 6 runs (95 atoms): 845 to 1,136 s each on 16 vCPUs (Intel Xeon).", "melt and quench of the insulator on the channel with PET-MAD, 10 runs (264 atoms): 1,135 to 1,459 s each on 16 vCPUs (AMD EPYC).", "r²SCAN relaxation of the stack in our DFT code, 10 runs (360 atoms): 376 to 1,543 s each on 16 vCPUs (Intel Xeon)."]}